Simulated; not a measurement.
{"formula": "FeP2", "space_group": "Pnnm", "property": "point defect", "of": {"defect": "O on P's site"}, "method": {"name": "HSE06 supercell at one k-point, with the atoms held where r²SCAN left them after a search in PBEsol, and corrected for its size", "program": "VASP 6.6.1, with our DFT code for the band gap and the permittivities, and pydefect 0.10.1 for the correction"}, "notes": ["Charges from +1 to −1 were calculated, in a supercell of 72 atoms whose images lie 9.9 Å apart. There, at one mean-value k-point, away from Γ, VASP relaxed eleven defect structures with PBEsol, and then, with r²SCAN, the best at each charge that the defect held. A relaxation stops, often at its first step in the second functional, once it is predicted to gain under 4 meV more in the first or 8 meV in the second, and that gain is counted. One that runs out of steps may have up to 50 meV left. The size correction (after Kumagai and Oba) uses a static permittivity of 27 to 37 by axis.", "Only the nearest neighbours are listed, so longer bonds may be left out.", "HSE06 may make the gap of a non-magnetic compound of Fe far too wide, as it does pyrite's by over 1 eV, so levels may lie nearer one edge or both than is given."], "caution": "Some of these results are doubtful; see the notes after them.", "values": {"host_band_gap_eV": 1.57}, "structure": {"cell": {"a": 4.928, "b": 5.633, "c": 2.718}, "sites": [["Fe", "2a", 0, 0, 0], ["P", "4g", 0.1713, 0.3692, 0]], "relaxed_in": "r²SCAN", "starting_structure": "a calculated one from the Materials Project"}, "ground_state": {"method": "r²SCAN", "program": "our DFT code", "energy_above_hull_meV_per_atom": 0, "magnetic_order": "none"}, "notes_on_the_results": {"notes": ["VASP then ran HSE06 on two of the defect's structures and on the perfect cell, with the atoms held. Those are the states that were stable in r²SCAN or might become so, and the hybrid hasn't tested any other charge. The valence-band top is the perfect cell's highest level, moved by r²SCAN's step from its k-point to the true top, and the gap of 1.6 eV is HSE06's by our DFT code.", "In a hybrid, at least one of this crystal's defects came out stable throughout the gap with its spin spread over many atoms. So the host's own atoms probably take moments in any cell that has spin, which then lies far too low beside those that were run without it. No charge or level here is settled.", "As the Fermi level rises through the gap, the defect's charge seems to go from +1 to −1. (+1/−1) isn't settled: at a charge of 0, not every starting structure settled in the search for a distortion that traps its electron. Whatever that state's energy, the charges +1 and −1 cross 1.37 eV above the valence-band top and 0.20 eV below the conduction-band bottom, so the donor level is at least that deep. The charge of −1 may not be stable at all, since the state at a charge of 0 may lie lower.", "Counting from the valence-band top, the study from r²SCAN's energies, in the same gap, has (+1/−1) unsettled at 1.03 eV. Not all of that study's levels are settled.", "At a charge of +1, it has 3 P at 1.80 to 2.81 Å and 2 Fe at 2.09 Å, where P had 3 Fe at 2.24 Å and 3 P at 2.24 to 2.72 Å (of which 1 Fe is now 2.59 Å away), and lies 0.3 Å off the site. At a charge of −1, it has 3 P at 1.64 to 2.79 Å and 1 Fe at 2.38 Å, where P had 3 Fe at 2.24 Å and 3 P at 2.24 to 2.72 Å (of which 2 Fe are now 2.50 Å away), and lies 0.4 Å off the site.", "Not every starting structure settled in the search for a distortion that traps an electron at a charge of +1, so a lower state at a charge of 0 may have been missed.", "The remaining notes are on the crystal's structure and ground state.", "At its size, the gap in r²SCAN is typically 20 to 40% too narrow, by our tests, and can be under half the real one."], "on_the_method": {"known_error": "Twenty donors' levels were 0.13 eV from measured ones on average, but the eight deeper than 0.1 eV were 0.3 off and the worst 1.2."}}, "run_times": {"this_property": ["Our DFT code, r²SCAN single point (6 atoms, 108 k-points): 5 s on 4 vCPUs (AMD EPYC).", "Our DFT code, HSE06 single point with band energies (6 atoms, 250 k-points, bands at 5 k-points): 66 s on 16 vCPUs (AMD EPYC).", "Our DFT code, r²SCAN single point with band energies (6 atoms, 270 k-points, bands at 4 k-points): 5 s on 4 vCPUs (AMD EPYC).", "Our DFT code, r²SCAN DFPT Γ-point phonons, permittivity and Born charges with their ground state (6 atoms, 320 k-points, further k-points of its own for the field's response): 24 s on 16 vCPUs (AMD EPYC).", "pydefect, finite-size charge corrections, 12 runs: 2 s each on 4 vCPUs, summing to 24 s.", "Its runs, timed or not, include those on the perfect crystal, and the semilocal search for the defect's structures."]}}